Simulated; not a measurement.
{"fragment": "MoI4", "formula": "MoI4", "face": "Mo(110)", "about": "Part of a network of reactions for the thermal atomic layer deposition of Mo on itself. The slab was cut from the crystal at rev-vdW-DF2's lattice (a = 3.149 Å), and is 6.7 Å thick, with its lowest 50% of atoms held. In rev-vdW-DF2's tests of this slab with Cl, CO and an adatom, a finer k-mesh than the energies' moved an energy of adsorption by up to 0.03 eV (1.5%), a wider cell (where the site was the same) by 0.02 eV (0.8%), and more held layers by 0.02 eV (0.9%), where the percentages are of those energies' mean size. ", "method": "Plane-wave PAW DFT. rev-vdW-DF2 made the structures and vibrations, from starts that learned potentials proposed, and r²SCAN+rVV10, optB88-vdW and RPBE are single points on those structures. optB88-vdW is close kin to rev-vdW-DF2, so their agreement shows little, and RPBE has no dispersion, so it binds large fragments too weakly. A star marks what is adsorbed. Each fragment is alone in its cell on a clean face, where a film that grows is crowded and rough. Energies are electronic, with no zero-point energy unless they say so. The slab is Mo64, with its lowest 32 atoms held, in a cell of 1.12 nm² by 25 Å, with a dipole correction. Its k-mesh is 2×2 shifted for structures and 3×3 for energies, which are extrapolated from a Gaussian smearing of 0.2 eV. Each energy had a search for lower electronic states. rev-vdW-DF2's also tested for a magnet, and the other methods have spin only where it found one. Free molecules and solids were relaxed in rev-vdW-DF2 too, in cells and meshes of their own, and each method has one cutoff for them and the slab. Atoms count as bonded within 1.22 times the sum of their covalent radii plus 0.1 Å, and hollows of different stacking aren't told apart. Wavenumbers are with the slab held still, so by the reduced mass the stretch of a bond to one of its atoms is too low, by up to about half where that atom is much the lighter.", "search": "The learned potential PET-MAD relaxed 112 starts, which were made by bringing the free molecule down onto the face, so a form that lies behind a barrier isn't among them. Another learned potential relaxed 144 more starts. DFT relaxed 4 of the proposed structures.", "known_errors": ["Against 9 binding energies of H, O and small molecules on Ru, Rh and Ir, derived from measurements, the mean absolute error was 0.33 eV (29% of the mean size) in rev-vdW-DF2, 0.49 (43%) in r²SCAN+rVV10, 0.33 (29%) in optB88-vdW and 0.29 (25%) in RPBE. In rev-vdW-DF2, all of them were too strong. RPBE's error is mostly that of NH₃ and two alkanes, which it binds too weakly or not at all. In rev-vdW-DF2, 7 differences between them of over 0.2 eV (0.61 on average) were 25% off, and 100% had the right sign. So rev-vdW-DF2 missed our pass mark (0.2 eV and 25%, with differences under 50% off and 85% right in sign). Trends between faces are barely tested. No measured case had a halogen, a precursor or a large ligand, or was on Mo or a compound.", "In all 26 whole reactions that were checked against tabulated enthalpies (of metal halides, carbonyls and RuO₄), all four methods put the way from the gaseous precursor to the film too far uphill, by a mean 1.6 to 1.9 eV a molecule (47% to 57% of the mean size). Their spread doesn't show this error, and how it's shared among the steps is unknown.", "A random 75 early fragments were searched again, about three times as hard and from another seed. In rev-vdW-DF2 that found a state over 0.1 eV lower (3% of a mean formation energy) in 6 of them, by at most 0.8 eV. The larger ones among them had had about 50 to 65 starts on PET-MAD, where later ones have 112."], "first_starts_that_became_something_else_on_PET-MAD": {"MoI2* + 2 I*": 47, "MoI3* + I*": 34, "MoI* + 3 I*": 27, "Mo* + 4 I*": 4}, "outcome": "No minimum was found in which it stays whole. In rev-vdW-DF2 the lowest of its starts relaxed to MoI2* + 2 I*.", "run_times": ["a search for a fragment's poses with the learned potential PET-MAD (69 atoms): 410 s on 16 vCPUs (AMD EPYC).", "relaxations with a learned potential, and not DFT (69 atoms): 19 s on one shared H100.", "rev-vdW-DF2 relaxation of a slab, 5 runs (64 to 69 atoms): 29 to 751 s each on 16 vCPUs (AMD EPYC).", "rev-vdW-DF2 single point on a slab, with a search for lower electronic states, 2 runs (64 atoms): 20 to 281 s each on 16 vCPUs (AMD EPYC).", "r²SCAN+rVV10 single point on a slab, with a search for lower electronic states (64 atoms): 166 s on 16 vCPUs (AMD EPYC).", "optB88-vdW single point on a slab, with a search for lower electronic states (64 atoms): 41 s on 16 vCPUs (AMD EPYC).", "RPBE single point on a slab, with a search for lower electronic states (64 atoms): 45 s on 16 vCPUs (AMD EPYC)."]}